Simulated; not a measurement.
{"formula": "Li10Zn4O9", "space_group": "P4_2/nmc", "property": "lattice thermal conductivity", "of": {"temperature_K": 600}, "method": {"name": "the phonons' Boltzmann equation with three-phonon, four-phonon and isotope scattering, and wave-like tunnelling between branches, on forces from r²SCAN", "program": "The DFT code, phono3py 4.13 and FourPhonon 1.3, with our own scripts for the force constants", "known_error": "In our tests near 300 K, some in PBEsol, crystals that were too anharmonic for this method or had imaginary modes came out at 0.3 to 4 times the measured value."}, "notes": ["The crystal is taken as perfectly ordered, and any mixing of its elements on one kind of site, as in a solid solution, would usually lower the conductivity, and greatly if their masses differ widely.", "An element's sites are numbered in the order in which the structure lists them.", "Wavevectors q are in the reciprocal axes of the conventional cell.", "The remaining notes are on the crystal's structure and ground state.", "The gap in r²SCAN is typically 20 to 30% too narrow, by our tests."], "caution": "Some of these results are doubtful; see the notes after them.", "structure": {"origin_choice": 2, "cell": {"a": 9.666, "c": 4.624}, "sites": [["Li", "4d", 0.25, 0.25, 0.0794], ["Li", "16h", 0.0627, 0.1059, 0.5389], ["Zn", "8g", 0.25, 0.5883, 0.5184], ["O", "2a", 0.75, 0.25, 0.75], ["O", "8f", 0.5765, 0.4235, 0.25], ["O", "8g", 0.25, 0.0924, 0.3191]], "relaxed_in": "r²SCAN", "starting_structure": "a calculated one from the Materials Project"}, "values": {"conductivity_W_per_m_K": null}, "ground_state": {"method": "r²SCAN", "program": "dft", "energy_above_hull_meV_per_atom": 0, "magnetic_order": "none"}, "notes_on_the_results": {"notes": ["The conductivity isn't settled, since in displacements as large as thermal motion's at 600 K the cubic forces are 34.0% of the harmonic ones, and we trust force constants of the lattice at rest only up to 30%. Its phonons' widths are on average 5.8% of their frequencies. The fitted force constants give no imaginary phonon.", "The solution itself came to 2.99 W/(m K), as a mean over directions. That and the figures below may be far off, and count as no values. In our tests, crystals that were too anharmonic mostly came out at 0.4 to 0.9 times their measured conductivities, but CuI at 4 times. The force constants were fitted to the forces in 32 randomly displaced supercells, with Born charges found by perturbation theory with r²SCAN.", "By direction, the solution came to 2.71 W/(m K) in the plane of a and b, and 3.55 along c.", "The heat capacity is 4.05 MJ/(m³ K). In displacements as large as classical thermal motion's, the cubic forces are 34% of the harmonic ones. The strongest bonds set that figure, which says little of a loosely held atom. Over all the modes, most of which carry little heat, the phonons' widths are on average 5.8% of their frequencies. Four-phonon collisions make 10% of the scattering of those that carry the heat.", "Half of the heat is carried by phonons below 69 cm⁻¹, and nine tenths below 235, in a spectrum that reaches 735. Half is carried by free paths of over 16 nm, in modes that hold 0.37% of the heat capacity. Half is carried by phonons that are faster than 3.3 km/s, and half by those that live longer than 5.1 ps. These medians follow whichever modes still carry the heat, so more scattering can raise them.", "By frequency, in steps of 50 cm⁻¹ from zero, the shares of the heat are 21, 53, 11, 2, 2, 2, 2 and 1%, with 4% above 400. By branch, counted from the lowest at each wavevector, the first 6 carry 28, 24, 9, 11, 8 and 1%, and the other 132 together 20%.", "These are the 8 modes with the largest shares of the heat on this mesh of 81 wavevectors, each with its number of equivalent wavevectors, its frequency, speed and lifetime, and their joint share: branch 1 at q = (1/3, 0, 0), ×4, 41 cm⁻¹, 3.3 km/s, 17 ps, 9.2%; branch 4 at q = (1/3, 0, 0), ×4, 79 cm⁻¹, 5.3 km/s, 5.5 ps, 7.9%; branch 2 at q = (1/3, 0, 1/9), ×8, 53 cm⁻¹, 3.3 km/s, 8.2 ps, 7.1%; branch 1 at q = (1/3, 0, 1/9), ×8, 52 cm⁻¹, 3.4 km/s, 7.8 ps, 6.9%; branch 3 at q = (0, 0, 1/9), ×2, 54 cm⁻¹, 6.1 km/s, 11 ps, 5.8%; branch 2 at q = (1/3, 0, 0), ×4, 49 cm⁻¹, 4.0 km/s, 6.8 ps, 5.6%; branch 5 at q = (1/3, 0, 1/9), ×8, 97 cm⁻¹, 5.2 km/s, 2.2 ps, 4.7%; branch 2 at q = (0, 0, 1/9), ×2, 35 cm⁻¹, 4.2 km/s, 13 ps, 3.3%. The modes nearest Γ also stand for the longer waves that the mesh misses, so their shares, and those of the lowest frequencies, depend on the mesh.", "It would be 8% higher without four-phonon scattering, 1% higher with one isotope of each element, and the same by relaxation times, which treat every collision as resisting the flow. Tunnelling between modes gives 32% of it, or 0.94 W/(m K), which is left out of the shares of the heat above. Our own correction for the longest sound waves, which phono3py's mesh samples poorly, gives 16% of the conductivity. In grains of 100 nm, whose walls scatter every phonon, it is 2.57 W/(m K), or 86% as much. That includes 0.94 W/(m K) of tunnelling, which was calculated again with the walls' scattering added to the modes' widths. Of the heat in those grains, tunnelling aside, half is carried below 75 cm⁻¹ and nine tenths below 283, and the lowest three branches carry 55%. With tunnelling, the conductivity within such a grain is 2.31 W/(m K) along a, 2.31 along b and 3.09 along c. Tunnelling isn't calculated again for the mean values without four-phonon scattering and with one isotope of each element, but is held at 0.94 W/(m K).", "By the fitted force constants, the lowest optical mode at Γ is 89 cm⁻¹, moving the atoms mostly perpendicular to c, with 61% of its kinetic energy on Zn, 25% on O (19% on O2) and 13% on Li (13% on Li2); and the lowest mode of the waves that double the cell, at X, is 58 cm⁻¹, moving the atoms mostly perpendicular to c, with 62% of its kinetic energy on Zn, 27% on O (13% on O2 and 10% on O3) and 11% on Li. A mode can be low because its atoms are heavy, so these shares needn't show which atom is held most loosely.", "At 600 K its phonons are strongly damped. Heat then also shifts their frequencies, which is left out, and can change the value by a third or more.", "A separate calculation of its harmonic spectrum, by frozen waves, found no imaginary mode at its own wavevectors."]}, "run_times": {"this_property": ["Drawing of randomly displaced supercells: 4 s on 4 vCPUs (AMD EPYC).", "r²SCAN single point, 36 runs: from 11 s (138 atoms, 3 k-points) to 41 s (230 atoms, 4 k-points) on 16 vCPUs (AMD EPYC), summing to 12 min.", "r²SCAN DFPT permittivity and Born charges with their ground state (46 atoms, 32 k-points, further k-points of its own for the field's response): 23 s on 16 vCPUs (AMD EPYC).", "phono3py and FourPhonon, phonon Boltzmann transport with three-phonon scattering and randomly sampled four-phonon processes, after a fit of force constants to given forces (46 atoms, 81 three-phonon q-points): 5.0 min on 16 vCPUs (Intel Xeon).", "Together these used 4.6 vCPU-hours."]}}